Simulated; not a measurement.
{"formula": "Mg6TiO8", "space_group": "Fm-3m", "property": "Bader charges", "method": {"name": "r²SCAN, with Bader's analysis of the density", "program": "our DFT code", "known_error": "In our tests on over 100 crystals, our DFT code's and VASP's mean charges of an element differed by 0.01 e in the median, and by about 0.3 e at most, in perchlorates, where our DFT code's match a calculation with all the electrons."}, "notes": ["Sites are numbered by element in the order of the structure's list, and are given only where an element's atoms differ by 0.05 e or more.", "A Bader charge is not an oxidation state: in a salt it's usually smaller, and in an alloy it also counts how the atoms share the space.", "Our own script averages the atoms' charges, and gives any maximum of the density on a bond between two like atoms of a non-metal or metalloid to those atoms.", "The remaining notes are on the crystal's structure and ground state.", "In a wide-gap oxide of Ti, V, Nb, Ta, Mo or W, the gap in r²SCAN is typically 0 to 15% below the measured edge of absorption, by our tests."], "structure": {"cell": {"a": 8.427}, "sites": [["Mg", "24d", 0, 0.25, 0.25], ["Ti", "4a", 0, 0, 0], ["O", "8c", 0.25, 0.25, 0.25], ["O", "24e", 0.2319, 0, 0]], "relaxed_in": "r²SCAN", "starting_structure": "a calculated one, made by putting other elements into a structure from the Materials Project or the Crystallography Open Database and relaxing it with the learned potential PET-OMat"}, "values": {"mean_charges_e": {"Mg": 1.75, "Ti": 2.3, "O": -1.6}, "charges_of_unlike_sites_e": {"O1": -1.74, "O2": -1.55}, "mean_basin_volumes_Å3": {"Mg": 4.6, "Ti": 6.4, "O": 14.5}}, "ground_state": {"method": "r²SCAN", "program": "our DFT code", "energy_above_hull_meV_per_atom": 32, "magnetic_order": "none"}, "run_times": {"this_property": ["Our DFT code, r²SCAN single point with Bader charges (15 atoms, 7×7×7 k-mesh): 7 s on 4 vCPUs (Intel Xeon)."]}}